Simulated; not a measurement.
{"formula": "YCu11Zn", "space_group": "C2/m", "property": "plasma frequency and Fermi velocity", "method": {"name": "r²SCAN", "program": "The DFT code and BoltzTraP2 26.3.1", "known_error": "In our tests on 28 metals, its plasma frequencies missed the measured ones by 13% in the median and were mostly too high, most of all in the magnets Fe and FeSn, at 1.7 and 2.6 times the measured."}, "notes": ["BoltzTraP2 interpolated the bands from 7572 irreducible k-points. The sums over the Fermi surface are at 300 K, without spin–orbit coupling. The plasma frequency is Drude's, unscreened. All electrons are taken to have one mean free path λ, which isn't calculated. Correlations that make electrons heavier are left out."], "values": {"plasma_frequency_eV": 5.26, "rms_fermi_velocity_1e5_m_per_s": 6.4, "resistivity_times_mean_free_path_1e-16_ohm_m2": 12.1, "lowest_plasma_frequency_eV": 4.31, "highest_plasma_frequency_eV": 5.71, "resistivity_times_mean_free_path_along_best_axis_1e-16_ohm_m2": 10.5, "resistivity_times_mean_free_path_along_worst_axis_1e-16_ohm_m2": 16.5}, "structure": {"cell": {"a": 4.79, "b": 11.848, "c": 6.428, "beta": 111.43}, "sites": [["Y", "2a", 0, 0, 0], ["Cu", "2c", 0, 0, 0.5], ["Cu", "4e", 0.25, 0.25, 0], ["Cu", "8j", 0.1108, 0.3879, 0.2223], ["Cu", "8j", 0.1691, 0.1794, 0.3534], ["Zn", "2d", 0, 0.5, 0.5]], "relaxed_in": "r²SCAN", "starting_structure": "a calculated one from the Alexandria database"}, "ground_state": {"method": "r²SCAN", "program": "dft", "energy_above_hull_meV_per_atom": 18, "magnetic_order": "none"}, "notes_on_the_results": {"notes": ["The plasma frequency is 5.71 eV along b, 5.64 at 10° from the normal to the ab plane and 4.31 at 10° from a, with a root mean square of 5.26. On their own k-mesh, these sums have 0.34 states per eV and atom at the Fermi level.", "The resistivity times λ is 10.5 × 10⁻¹⁶ Ω m² along b, 10.9 at 8° from the normal to the ab plane and 16.5 at 8° from a, with a harmonic mean of 12.1."]}, "run_times": {"this_property": ["r²SCAN single point with band energies, 24 runs (13 atoms, 324 k-points): from 18 s (bands at 138 k-points) to 1.8 min (bands at 631 k-points) on 16 vCPUs, summing to 16 min.", "BoltzTraP2, band interpolation and Boltzmann transport, 4 runs (13 atoms, 6 bands): from 6 s (138 irreducible k-points) to 36 s (2,682 irreducible k-points) on 4 vCPUs (AMD EPYC), summing to 59 s.", "BoltzTraP2, band interpolation and Boltzmann transport (13 atoms, 6 bands, 7,572 irreducible k-points): 2.5 min on 32 vCPUs (AMD EPYC).", "Together these used 5.6 vCPU-hours."]}}